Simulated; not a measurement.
{"formula": "Ag2NiCr3Se8", "space_group": "R-3m", "property": "plasma frequency and Fermi velocity", "method": {"name": "r²SCAN", "program": "The DFT code and BoltzTraP2 26.3.1", "known_error": "In our tests on 28 metals, its plasma frequencies missed the measured ones by 13% in the median and were mostly too high, most of all in the magnets Fe and FeSn, at 1.7 and 2.6 times the measured."}, "notes": ["BoltzTraP2 interpolated the bands from 85 irreducible k-points. The sums over the Fermi surface are at 300 K, without spin–orbit coupling. The plasma frequency is Drude's, unscreened. All electrons are taken to have one mean free path λ, which isn't calculated. Correlations that make electrons heavier are left out.", "These are the figures of the magnetic order that is given, and can change much with that order.", "The remaining notes are on the crystal's structure and ground state.", "Without a U, r²SCAN can turn an insulating sulfide or selenide with moments into a metal, as r²SCAN did GaV₄S₈ in our tests, though most such metals had no gap in HSE06 either.", "r²SCAN can give a metal moments that are too large, or that the real one lacks, and can choose the wrong order."], "caution": "The crystal's structure or ground state is in some doubt; see the notes after the results.", "structure": {"cell": {"a": 7.458, "c": 18.546}, "sites": [["Ag", "6c", 0, 0, 0.3737], ["Ni", "3a", 0, 0, 0], ["Cr", "9d", 0.5, 0, 0.5], ["Se", "6c", 0, 0, 0.2365], ["Se", "18h", 0.1456, 0.8544, 0.0853]], "relaxed_in": "r²SCAN", "starting_structure": "a calculated one, made by putting other elements into a structure from the Materials Project or the Crystallography Open Database and relaxing it with the learned potential PET-OMat"}, "values": {"plasma_frequency_eV": 2.1, "rms_fermi_velocity_1e5_m_per_s": 3.41, "resistivity_times_mean_free_path_1e-16_ohm_m2": 39.4, "lowest_plasma_frequency_eV": 2.08, "highest_plasma_frequency_eV": 2.11, "resistivity_times_mean_free_path_along_best_axis_1e-16_ohm_m2": 38.4, "resistivity_times_mean_free_path_along_worst_axis_1e-16_ohm_m2": 41.8, "spin_polarisation_of_current_percent": 44}, "ground_state": {"method": "r²SCAN", "program": "dft", "energy_above_hull_meV_per_atom": 15, "magnetic_order": "ferromagnetic", "kind_of_order_is_decided_in_this_method": false}, "notes_on_the_results": {"notes": ["The plasma frequency is 2.11 eV in the ab plane and 2.08 along c, with a root mean square of 2.10.", "The resistivity times λ is 38.4 × 10⁻¹⁶ Ω m² in the ab plane and 41.8 along c, with a harmonic mean of 39.4.", "The mean plasma frequency is 1.78 eV for the majority spin and 1.11 eV for the minority spin, which add in squares. In these sums the two spins have 0.23 and 0.08 states per eV and atom, with root-mean-square velocities of 3.34 and 3.61 × 10⁵ m/s. With one relaxation time, the current's spin polarisation is 44%, in favour of the majority spin.", "The remaining notes are on the crystal's structure and ground state.", "The magnetic order is undecided, since the lowest states are too close to rank with confidence."]}, "run_times": {"this_property": ["r²SCAN single point with band energies, 3 runs (14 atoms, 400 k-points, spin-polarised): from 31 s (bands at 40 k-points) to 61 s (bands at 320 k-points) on 16 vCPUs (AMD EPYC), summing to 2.3 min.", "BoltzTraP2, band interpolation and Boltzmann transport, 2 runs (14 atoms): 4 s (8 bands, 40 irreducible k-points) and 4 s (9 bands, 85 irreducible k-points) on 4 vCPUs (AMD EPYC).", "Together these used 37 vCPU-minutes."]}}